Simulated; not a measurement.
{"formula": "GaV2O6", "space_group": "P4_2nm", "property": "relaxed structure and formation energy", "method": {"name": "r²SCAN+U (U = 1 eV on V)", "program": "dft", "known_error": "On oxides and halides with a U in our tests, it missed measured formation enthalpies by 0.03 eV per atom and volumes by 1% on average. Its competing phases and elements may have used any of our builds. Put on one zero, their energies agreed within 0.13 meV per atom in nine of ten, but about one magnetic run in fifty ended in another state."}, "notes": ["A learned potential took the relaxation's first steps, and DFT finished it. No distortion of lower symmetry was looked for, except any that an order of spins or orbitals brings, so the crystal may be unstable against one.", "The hull is built from a list of measured and predicted phases of these elements, in the same method. Most of those were relaxed by a learned potential and then loosely by DFT, which in a few left the potential's cell as it was.", "The energies of the metals with a U, and of O₂, F₂ and Cl₂, each have a shift that is fitted to measured formation enthalpies.", "A label such as V1 counts that element's sites, in the structure's order.", "The formation energy is relative to α-Ga, V's fitted energy and O₂'s fitted energy.", "Our list of phases has no other structure of this formula, so none was compared.", "Its gap is called direct or indirect in the zone of the magnetic cell, which is twice as large as the crystal's primitive cell and folds its bands.", "In our tests on six oxides and oxyhalides of Ti or V with one d electron, the gap in r²SCAN with a U was 0.1 to 0.7 eV too narrow in three, but about 0.8 too wide in the three whose measured gaps are only 0.1 to 0.2 eV.", "r²SCAN+U can choose the wrong magnetic order, or give one to a crystal that really has none.", "A U can give moments to a compound with one d electron that really has none, as it does the metal SrVO₃, and VO₂, whose ions really pair.", "With a U, an order of the d orbitals can distort a crystal far more than it really does."], "caution": "Some of these results are doubtful; see the notes after them.", "values": {"formation_energy_eV_per_atom": -2.268, "energy_above_hull_meV_per_atom": 60, "band_gap_eV": 1.1, "gap_is_direct": false, "least_direct_gap_eV": 1.12, "density_g_per_cm3": 5.05, "volume_Å3_per_atom": 9.78, "magnetic_order": "antiferromagnetic", "kind_of_order_is_decided_in_this_method": false, "net_moment_μB_per_formula_unit": 0.0, "dimensions_of_bonding": 3, "is_polar": true, "nearest_neighbours_Å": {"V–O": 1.77, "Ga–O": 1.94}, "neighbours": {"Ga": "6 O (2 at 1.94, 2 at 1.95 and 2 at 1.99 Å) [GaO₆ octahedron, angles 81 to 98°]", "V1": "6 O (2 at 1.88, 2 at 1.90 and 2 at 2.01 Å) [VO₆ octahedron, angles 75 to 100°]", "V2": "6 O (2 at 1.77, 2 at 1.88 and 2 at 2.00 Å) [VO₆ octahedron, uneven bonds, angles 80 to 96°]", "O1": "2 V at 1.77 and 2.01 Å and 1 Ga at 1.94 Å", "O2": "2 V at 1.88 and 2.00 Å and 1 Ga at 1.95 Å", "O3": "2 V at 1.88 and 1.90 Å and 1 Ga at 1.99 Å"}, "shortest_distances_of_other_pairs_Å": {"V–V": 2.88, "Ga–V": 2.91}, "lowest_mixture_of_other_formulas": [{"formula": "GaVO4", "space_group": "Cmcm", "share_of_atoms": 0.667, "formation_energy_eV_per_atom": -2.26, "structure_is_by_analogy": true}, {"formula": "VO2", "space_group": "P2_1/c", "share_of_atoms": 0.333, "formation_energy_eV_per_atom": -2.465, "structure_is_from": "our own calculations"}], "energy_above_that_mixture_meV_per_atom": 60}, "structure": {"cell": {"a": 4.475, "c": 8.791}, "sites": [["Ga", "2a", 0, 0, 0], ["V", "2a", 0, 0, 0.3309], ["V", "2a", 0, 0, 0.6581], ["O", "4c", 0.1935, 0.1935, 0.5122], ["O", "4c", 0.2034, 0.2034, 0.8328], ["O", "4c", 0.2041, 0.2041, 0.1724]], "relaxed_in": "r²SCAN+U (U = 1 eV on V)", "before_relaxation": {"source": "a calculated one from the Alexandria database", "space_group": "P4_2/mnm", "cell": {"a": 4.557, "c": 8.88}, "sites": [["Ga", "2a", 0, 0, 0], ["V", "4e", 0, 0, 0.332], ["O", "4f", 0.3111, 0.3111, 0], ["O", "8j", 0.2991, 0.2991, 0.3279]]}}, "notes_on_the_results": {"notes": ["The crystal's relaxation began in space group P4_2/mnm with 18 atoms in the primitive cell, and didn't keep that symmetry.", "Through its 6 O, Ga shares edges with 2 V, and corners with 8 V. Through its 6 O, each V shares edges with 1 Ga and 1 V, and corners with 4 Ga and 4 V (V–O–V 129 to 137°).", "The magnetic order is undecided, since the lowest states are too close to rank with confidence.", "The gap depends on the order: in r²SCAN+U and on the same k-points, another state, with a net moment of 1.0 μB per formula unit, has a gap that is 0.38 eV narrower.", "Occupations of the d shells' natural orbitals, out of 1 for each spin, with U = 1 eV on V: V1, majority 0.96, 0.36, 0.29, 0.25, 0.22 and minority 0.31, 0.29, 0.20, 0.17, 0.09; V2, majority 0.38 × 2, 0.30, 0.29, 0.21 and minority 0.38, 0.36, 0.29, 0.26, 0.22.", "The electrons with a U may settle in several states, and this is the lowest that a search found in this cell. The orbitals with a U have less symmetry than the starting structure, and the atoms were free to follow."]}, "run_times": {"relaxation_and_ground_state": ["The learned potential PET-OMat, first guess at the structure, which DFT may not use (18 atoms): 11 s on 4 vCPUs (AMD EPYC).", "r²SCAN+U single point, 16 runs: from 12 s (18 atoms, 100 k-points, light settings) to 46 s (18 atoms, 216 k-points, spin-polarised) on 4 vCPUs (AMD EPYC), summing to 5.8 min.", "r²SCAN+U single point, 9 runs (spin-polarised): from 12 s (18 atoms, 288 k-points) to 34 s (36 atoms, 64 k-points, light settings) on 16 vCPUs (AMD EPYC), summing to 2.9 min.", "r²SCAN+U search for the lowest filling of the orbitals, 3 runs (spin-polarised, light settings): from 25 s (36 atoms, 9 k-points) to 2.3 min (18 atoms, 18 k-points) on 4 vCPUs (AMD EPYC), summing to 3.3 min.", "r²SCAN+U relaxation, 2 runs (18 atoms, 100 k-points, spin-polarised): 14 s (2 steps) and 24 s (9 steps) on 16 vCPUs (AMD EPYC).", "r²SCAN+U single point with band energies, 3 runs (36 atoms, 147 k-points, spin-polarised): from 28 s (bands at 13 k-points) to 50 s (bands at 41 k-points) on 16 vCPUs (AMD EPYC), summing to 2.0 min.", "Together these used 2.1 vCPU-hours."]}}